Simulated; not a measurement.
{"formula": "In5Sn2Bi4", "space_group": "P2/m", "property": "optical response and colour of a metal", "method": {"name": "r²SCAN+rVV10", "program": "dft", "known_error": "In our tests on 21 metals, its reflectance near 633 nm missed the measured one by 4 percentage points in the median, but by 19 to 28 in copper, TiN and AuAl₂, and in an earlier test by 38 in VN."}, "notes": ["The spectrum is that of independent particles, without local fields or spin–orbit coupling. The free electrons' damping isn't calculated, but taken as 0.1 eV. The transitions between bands are smeared by 0.1 eV, and their lifetimes, which would smooth peaks and dips, are left out.", "A reflectance is a flat surface's at normal incidence, and the colour is that of its mirror reflection in daylight. They and ε are means over polarisations. The film is free-standing and has that mean ε, and the sunlight is AM1.5G. The sphere is far smaller than the wavelength, and a value for a range is a mean over photon energy.", "The lowest plasmon is taken as the first energy at which ε₁ rises through zero with an ε₂ under 2, or under 5 if that zero is sharp. The strongest peak of energy loss can lie far higher. Over 8 eV ε₁ often grazes zero, so the plasmon can be many eV wide, and another zero could have counted. Its energy hasn't been tested against measurement."], "caution": "The crystal's structure or ground state is in some doubt; see the notes after the results.", "values": {"unscreened_plasma_energy_of_free_electrons_eV": 5.03, "least_unscreened_plasma_energy_over_polarisations_eV": 3.52, "polarisation_of_plasmon_and_onset": "in the direction in which the crystal conducts best", "lowest_plasmon_eV": 12.14, "interband_onset_eV": null, "reflectance_percent": {"450 nm": 72, "550 nm": 74, "633 nm": 75, "650 nm": 75}, "permittivity_at_633_nm": {"ε1": -21, "ε2": 28}, "interband_ε2": {"0.5 eV": 117, "0.75 eV": 93, "1 eV": 71, "1.25 eV": 53, "1.5 eV": 44, "2 eV": 27, "3 eV": 13, "5 eV": 3.2}, "plasmonic_quality_−ε1/ε2_at_633_nm": 0.76, "colour_CIELAB": {"L*": 89, "a*": 0, "b*": 1, "C*": 1}, "sunlight_absorbed_by_an_opaque_piece_percent": 25, "daylight_through_a_10_nm_film_percent": 15, "width_of_hyperbolic_range_eV": 0.0, "absorption_of_a_small_sphere_in_water_um2_per_um3": {"400 to 700 nm": 9.6, "700 to 1350 nm": 2.4}, "mean_interband_ε2_from_800_to_2500_nm": 73}, "structure": {"cell": {"a": 8.941, "b": 3.288, "c": 11.227, "beta": 93.04}, "sites": [["In", "1a", 0, 0, 0], ["In", "2m", 0.094, 0, 0.2553], ["In", "2m", 0.3719, 0, 0.7781], ["Sn", "2m", 0.3903, 0, 0.3913], ["Bi", "2n", 0.1372, 0.5, 0.5988], ["Bi", "2n", 0.3209, 0.5, 0.0111]], "relaxed_in": "r²SCAN+rVV10", "starting_structure": "a calculated one from the Alexandria database"}, "ground_state": {"method": "r²SCAN+rVV10", "program": "dft", "energy_above_hull_meV_per_atom": 112, "magnetic_order": "none"}, "notes_on_the_results": {"notes": ["The free electrons' plasma energy is 5.03 eV (6.2 along b, 5.1 nearly perpendicular to the bc plane and 3.5 at 9° from c). The plasmon is given for light polarised in the direction in which the crystal conducts best. With the transitions between bands, the lowest plasmon lies at 12.14 eV, where that polarisation's ε₁ rises through zero and ε₂, with the free electrons' part, is 0.32.", "For light polarised in the direction in which the crystal conducts best, the ε₂ of the transitions between bands is already over 1 at 0.3 eV, the lowest energy that is looked at, so no onset is given. A clear window, in which it stays under 1 just above the plasmon, is looked for only where the plasmon lies under 5 eV.", "At 633 nm, depending on the polarisation, the reflectance runs from 70 to 78%, a contrast of 8 points.", "The absorption of a small sphere of it in water has no strong, clear peak between 0.5 and 5 eV, but rises to 96 μm² per μm³ by 5 eV. The sphere's plasmon needs ε₁ near −3.5 and a small ε₂.", "From 0.43 eV to 1.08 eV, ε₁ is negative for one polarisation and positive for another. But to count as hyperbolic it has to be larger in size than ε₂ in both, and no such range is 0.05 eV wide. Within that stretch it comes nearest at 0.59 eV, where ε is −91 + 139i along b and 23 + 82i at 16° from c.", "The remaining notes are on the crystal's structure and ground state.", "The crystal's relaxation moved far from the starting structure."]}, "run_times": {"this_property": ["r²SCAN+rVV10 single point with independent-particle optics (11 atoms, 192 k-points, 96-point k-mesh for the optics, 169 bands, k·p interpolation between the k-points): 61 s on 16 vCPUs (AMD EPYC)."]}}